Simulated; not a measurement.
{"formula": "Ti(HPO4)2·H2O", "space_group": "P2_1/c", "property": "Bader charges", "method": {"name": "r²SCAN+rVV10, with Bader's analysis of the density", "program": "our DFT code", "known_error": "In our tests on over 100 crystals, our DFT code's and VASP's mean charges of an element differed by 0.01 e in the median, and by about 0.3 e at most, in perchlorates, where our DFT code's match a calculation with all the electrons."}, "notes": ["Sites are numbered by element in the order of the structure's list, and are given only where an element's atoms differ by 0.05 e or more.", "A Bader charge is not an oxidation state: in a salt it's usually smaller, and in an alloy it also counts how the atoms share the space.", "Our own script averages the atoms' charges, and gives any maximum of the density on a bond between two like atoms of a non-metal or metalloid to those atoms.", "The remaining notes are on the crystal's structure and ground state.", "In a wide-gap oxide of Ti, V, Nb, Ta, Mo or W, the gap in r²SCAN+rVV10 is typically 0 to 15% below the measured edge of absorption, by our tests."], "structure": {"cell": {"a": 8.559, "b": 4.951, "c": 15.854, "beta": 110.56}, "sites": [["Ti", "4e", 0.2414, 0.2541, 0.4889], ["H", "4e", 0.1564, 0.0685, 0.737], ["H", "4e", 0.1986, 0.6028, 0.7528], ["H", "4e", 0.3082, 0.7174, 0.3311], ["H", "4e", 0.4218, 0.7378, 0.2283], ["P", "4e", 0.0011, 0.754, 0.3891], ["P", "4e", 0.4698, 0.7411, 0.102], ["O", "4e", 0.0548, 0.0392, 0.9088], ["O", "4e", 0.0944, 0.2403, 0.7155], ["O", "4e", 0.1184, 0.1547, 0.5646], ["O", "4e", 0.1524, 0.5583, 0.9128], ["O", "4e", 0.2615, 0.7285, 0.2658], ["O", "4e", 0.3198, 0.5742, 0.5598], ["O", "4e", 0.375, 0.1555, 0.9144], ["O", "4e", 0.4294, 0.0484, 0.5675], ["O", "4e", 0.4826, 0.2535, 0.7938]], "relaxed_in": "r²SCAN+rVV10", "starting_structure": "a measured one from the Crystallography Open Database"}, "values": {"mean_charges_e": {"Ti": 2.48, "H": 0.65, "P": 3.9, "O": -1.43}, "charges_of_unlike_sites_e": {"O1": -1.46, "O2": -1.45, "O3": -1.45, "O4": -1.46, "O5": -1.21, "O6": -1.46, "O7": -1.47, "O8": -1.46, "O9": -1.45}, "mean_basin_volumes_Å3": {"Ti": 6.7, "H": 1.7, "P": 2.8, "O": 15.3}}, "ground_state": {"method": "r²SCAN+rVV10", "program": "our DFT code", "energy_above_hull_meV_per_atom": 0, "magnetic_order": "none"}, "run_times": {"this_property": ["Our DFT code, r²SCAN+rVV10 single point with Bader charges (64 atoms, 72 k-points): 53 s on 16 vCPUs (AMD EPYC)."]}}